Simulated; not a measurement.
{"formula": "Al4SnO7", "space_group": "Pmn2_1", "property": "point defect", "of": {"defect": "N on O's site", "site": ["O", "4b", 0.2199, 0.3643, 0.1676]}, "method": {"name": "HSE06 supercell at one k-point, with the atoms held where r²SCAN left them after a search in PBEsol, and corrected for its size", "program": "VASP 6.6.1, with our DFT code for the band gap and the permittivities, and pydefect 0.10.1 for the correction", "known_error": "Only two deep acceptors' levels were checked, which were 0.06 and 0.13 eV deeper than measured; it binds localised holes less deeply than our study in r²SCAN, by up to 2 eV in the widest gaps."}, "notes": ["Only the nearest neighbours are listed, so longer bonds may be left out.", "The remaining notes are on the crystal's structure and ground state.", "The gap in r²SCAN is typically 20 to 30% too narrow, by our tests."], "caution": "Some of these results are doubtful; see the notes after them.", "values": {"host_band_gap_eV": 4.67, "stable_charges": [0, -1], "further_charges_may_be_stable": true, "transition_levels": [{"charges": "0/-1", "above_valence_band_eV": 1.38, "below_conduction_band_eV": 3.29}]}, "structure": {"cell": {"a": 12.64, "b": 5.177, "c": 4.966}, "sites": [["Al", "4b", 0.1207, 0.1699, 0], ["Al", "4b", 0.2443, 0.6732, 0.0139], ["Sn", "2a", 0, 0.6663, 0.3401], ["O", "2a", 0, 0.3104, 0.1005], ["O", "4b", 0.1237, 0.8375, 0.0835], ["O", "4b", 0.1479, 0.1957, 0.6646], ["O", "4b", 0.2199, 0.3643, 0.1676]], "relaxed_in": "r²SCAN", "starting_structure": "a calculated one from the Alexandria database"}, "ground_state": {"method": "r²SCAN", "program": "our DFT code", "energy_above_hull_meV_per_atom": 110, "magnetic_order": "none"}, "notes_on_the_results": {"notes": ["Charges from +1 to −1 were calculated, in a supercell of 96 atoms whose images lie 10.4 Å apart. There, at one mean-value k-point, away from Γ, VASP relaxed twelve defect structures with PBEsol, and then, with r²SCAN, the best at each charge that the defect held. A relaxation stops, often at its first step in the second functional, once it is predicted to gain under 4 meV more in the first or 8 meV in the second, and that gain is counted. One that runs out of steps may have up to 50 meV left. The size correction (after Kumagai and Oba) uses a static permittivity of 5.7 to 8.5 by axis. Of three sites it is on the one that is lowest at a charge of −1, by 0.16 and 0.39 eV in PBEsol. Its other charges were started only there, and on another site its levels may differ. Of the four sites that O has, only three were calculated.", "VASP then ran HSE06 on two of the defect's structures and on the perfect cell, with the atoms held. Those are the states that were stable in r²SCAN or might become so, and the hybrid hasn't tested any other charge. The valence-band top is the perfect cell's highest level, moved by r²SCAN's step from its k-point to the true top, and the gap of 4.7 eV is HSE06's by our DFT code. These values leave out spin–orbit coupling, which narrows the ground state's gap by 0.02 eV.", "As the Fermi level rises through the gap, the defect's charge goes from 0 to −1. (0/−1) lies 1.38 eV above the valence-band top and 3.29 eV below the conduction-band bottom. No positive state was found to be stable in the gap (but no starting structure put a second hole into the first one's distortion).", "Counting from the valence-band top, the study from r²SCAN's energies, in the same gap, has (0/−1) at 2.10 eV. That study's energy at a charge of 0 isn't plain r²SCAN's, whose self-interaction tends to spread a carrier. The trapped hole's energy is taken from its orbital, as calculated in the same structure without that carrier.", "At a charge of −1, it has 3 Al at 1.81 Å, where O had 3 Al at 1.80 Å. At a charge of 0, with one unpaired electron and 82% of the atoms' spin on one N, it has 3 Al at 1.86 Å, where O had 3 Al at 1.80 Å.", "With self-interaction taken out, the study in r²SCAN traps a hole 2.10 eV from the valence-band top, at a charge of 0. Methods can differ by half an eV or more on such a carrier, even on one structure.", "HSE06 often makes so wide a gap too narrow, by a few tenths of an eV or, in the widest, by over 2 eV, so levels may lie further from one edge or both than is given, and one just inside the true gap may be missed."]}, "run_times": {"this_property": ["Our DFT code, r²SCAN single point (24 atoms, 32 k-points): 14 s on 4 vCPUs (AMD EPYC).", "Our DFT code, HSE06 single point with band energies (24 atoms, 18 k-points, bands at 1 k-point): 74 s on 16 vCPUs (AMD EPYC).", "Our DFT code, r²SCAN single point with band energies (24 atoms, 64 k-points, bands at 4 k-points): 19 s on 4 vCPUs (AMD EPYC).", "Our DFT code, r²SCAN DFPT Γ-point phonons, permittivity and Born charges with their ground state (24 atoms, 32 k-points, further k-points of its own for the field's response): 62 s on 16 vCPUs (AMD EPYC).", "pydefect, finite-size charge corrections, 25 runs: 2 to 5 s each on 4 vCPUs (AMD EPYC), summing to 75 s.", "Its runs, timed or not, include those on the perfect crystal, and the semilocal search for the defect's structures."]}}